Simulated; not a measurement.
{"formula": "ZnGa2Se4", "space_group": "I-4", "property": "an insulator's quasiparticle gap, with spin–orbit coupling", "method": {"name": "G₀W₀ with spin–orbit coupling, starting from the crystal as relaxed in r²SCAN", "program": "dft", "run_in": "G₀W₀ with spin–orbit coupling", "as_run": ["G₀W₀ from r²SCAN, by the DFT code, on the structure that r²SCAN relaxed in the DFT code, with the screening's full dependence on frequency and without phonons. Each band edge is then moved as spin–orbit coupling moves it in r²SCAN."], "by_quantity": ["band gap, least direct gap: G₀W₀ from r²SCAN, plus r²SCAN's shift by spin–orbit coupling"], "in_general": "One step of many-body perturbation theory corrects the band edges, usually r²SCAN's. With elements beyond Ni, each then moves as spin–orbit coupling moves it in r²SCAN. Excitons and phonons are left out. On 23 heavy-atom crystals it missed measured gaps by 0.2 eV on average and 0.9 at worst, mostly too wide. Beyond those, CsF's was 0.8 too narrow. Copper's filled d levels make gaps about 1 eV too narrow, probably partly because our basis is incomplete. The DFT code calculates the quasiparticle levels, and r²SCAN's with and without the coupling. Our own scripts extrapolate the first in plane waves and k-points, interpolate them onto the crystal's denser bands, and add the coupling's effect.", "caveats": ["No parameter was fitted to measurement, but r²SCAN is G₀W₀'s usual start here because it came nearest to measured gaps in tests, which may have included this crystal."]}, "notes": ["G₀W₀ from r²SCAN, by the DFT code, on the structure that r²SCAN relaxed in the DFT code, with the screening's full dependence on frequency and without phonons. Each band edge is then moved as spin–orbit coupling moves it in r²SCAN."], "structure": {"cell": {"a": 5.569, "c": 10.929}, "sites": [["Zn", "2a", 0, 0, 0], ["Ga", "2b", 0, 0, 0.5], ["Ga", "2c", 0, 0.5, 0.25], ["Se", "8g", 0.2362, 0.257, 0.6322]], "relaxed_in": "r²SCAN", "starting_structure": "a calculated one from the Materials Project"}, "values": {"band_gap_by_G₀W₀_plus_r²SCAN's_shift_by_spin–orbit_coupling_in_eV": 2.77, "least_direct_gap_by_G₀W₀_plus_r²SCAN's_shift_by_spin–orbit_coupling_in_eV": 2.77, "excess_of_the_least_direct_gap_over_the_band_gap_by_G₀W₀_plus_r²SCAN's_shift_by_spin–orbit_coupling_in_eV": 0}, "notes_on_the_results": {"notes": ["Band gap in G₀W₀, with spin–orbit coupling: 2.77 eV, direct, at Γ. Without the coupling the band gap is 2.90 eV. The steps and the error that follow are of that gap.", "In r²SCAN, G₀W₀'s two edge states lie 2.04 eV apart. With bare exact exchange in place of r²SCAN's exchange and correlation they would lie 8.2 eV apart, so screening takes back 5.3 eV. The quasiparticles' weights Z are 0.77 at the top and 0.80 at the bottom.", "Convergence: 32 k-points, with the screening and the empty bands cut off at 100 eV, give an unconverged 2.84 eV. Extrapolating the mesh, from 16 and 32 points, changes that by +0.06 eV. Extrapolating the basis, by runs with harder PAW files and cutoffs of up to 260 eV on a coarser mesh, and by a remainder that is fitted to higher cutoffs in small cells, changes it by 0.00 eV. The numerical error is about ±0.07 eV, mostly from the k-mesh."], "on_the_method": {"caveats": ["The numerical error is about ±0.07 eV, mostly from the k-mesh."], "uncertainty_of_the_calculation": {"band gap": "0.07 eV"}}}, "run_times": {"this_calculation": ["G₀W₀@r²SCAN quasiparticle energies with their ground state, 5 runs (7 atoms): from 5 s (4 k-points, 436 bands, 100 eV screening cutoff) to 21 s (32 k-points, 436 bands, 100 eV screening cutoff) on 4 vCPUs, summing to 72 s.", "G₀W₀@r²SCAN quasiparticle energies with their ground state (7 atoms, 4 k-points, 1,676 bands, 260 eV screening cutoff): 13 s on 16 vCPUs (AMD EPYC).", "r²SCAN single point with band energies (7 atoms, 4×4×4 k-mesh, bands at 4 k-points): 4 s on 4 vCPUs (AMD EPYC).", "r²SCAN+SOC single point with band energies (7 atoms, 4×4×4 k-mesh, with a search for the band edges over many further k-points): 7 s on 16 vCPUs (AMD EPYC).", "Together these used 10 vCPU-minutes."]}}